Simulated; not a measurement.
{"formula": "BaIrP", "space_group": "P2_13", "property": "dilute substitutional solute", "of": {"solute": "Al"}, "method": {"name": "r²SCAN supercell, relaxed in a fixed cell and corrected for its strain", "program": "dft", "known_error": "In pure non-magnetic metals, plain r²SCAN missed 22 measured heats of solution by 0.13 eV on average and up to 0.5, 32 changes of volume by 0.6 Å³ and up to 3.8, with transition metals' the worst, and 18 bindings with a vacancy by 0.07 eV and up to 0.2, and all three heats at saturation were 0.3 to 0.7 eV too high; no compound was checked."}, "notes": ["One atom of Al took the place of one of P or Ir or Ba in a supercell of 48 atoms that repeats every 11.3 Å, and the atoms were relaxed in the fixed cell. Each of three unlike sites was calculated.", "The values leave out spin–orbit coupling.", "The remaining notes are on the crystal's structure and ground state.", "A real form can lie above another if it is made at high pressure or temperature. DFT can also misrank two forms, as r²SCAN puts rutile above anatase, and hcp Co above bcc."], "caution": "Some of these results are doubtful; see the notes after them.", "structure": {"cell": {"a": 6.501}, "sites": [["Ba", "4a", 0.1203, 0.1203, 0.1203], ["Ir", "4a", 0.8475, 0.8475, 0.8475], ["P", "4a", 0.4029, 0.4029, 0.4029]], "relaxed_in": "r²SCAN", "starting_structure": "a calculated one from the Materials Project"}, "values": {"replaces": "P", "heat_of_solution_from_its_element_eV": -0.65, "chemical_potential_of_the_replaced_atom_for_that_heat_from_its_element_eV": -2.54, "heat_of_solution_at_saturation_eV": 1.07, "change_of_volume_Å3_per_solute_atom": 9.7}, "ground_state": {"method": "r²SCAN", "program": "dft", "energy_above_hull_meV_per_atom": 19, "magnetic_order": "none"}, "notes_on_the_results": {"notes": ["Its heat of solution on P is −0.65 eV, counted from fcc Al (space group Fm-3m), so dissolving it gives off heat. That is for the growth of the host that favours the solute most, with a chemical potential, counted from the element at 0 K, of −2.54 eV for P, in equilibrium with solid BaIr₂ (structure by analogy) and solid Ba₃P₂ from the Materials Project. The heat would be 0.61 eV on Ir and 1.47 eV on Ba, in the growth that favours each. So those differences needn't be site preferences. The Al prefers the site of P to that of Ir by 1.69 eV where the host is grown poorest in P, the site of Ir to that of P by 0.29 eV where it is poorest in Ir, and the site of P to that of Ir by 1.29 eV where it is poorest in Ba. At saturation the heat on P is 1.07 eV, with chemical potentials, counted from the elements at 0 K, of −1.72 eV for Al and −2.54 eV for P, in equilibrium with solid BaIr₂ (structure by analogy), solid Ba₃P₂ from the Materials Project and solid IrAl from the Materials Project. That heat depends on how stable solid BaIr₂ really is, for which only a predicted structure was used. The higher the heat at saturation, the less dissolves.", "With the Al on P, relaxing moves the nearest atoms: 3 Ir by 0.16 Å outwards. The Al ends 0.05 Å off the site, and as nearest neighbours has 3 Ir at 2.48 Å. By the cell's stress and the host's bulk modulus, each atom of Al would swell the crystal by 9.7 Å³, or 42% of a mean atom's volume. For the fixed cell's strain, 0.02 eV has been taken off its energy there. This state has no moments, and no run started with one on the solute.", "On Ir the Al would change the volume by +6.6 Å³, and has 3 P at 2.45 Å. On Ba it would change the volume by −7.9 Å³, ends 1.02 Å off the site, and has 3 Ir at 2.43 to 2.71 Å and 1 P at 2.91 Å.", "No site between the atoms was calculated. Each cell was relaxed again after the Al had been pushed 0.3 Å off its place, so that no symmetry could hold it. That lowered the cell's energy by 0.16 eV for the lone Al on Ba, and the results above are for that form. A lower form may still have been missed. Zero-point motion and the entropy of vibrations are left out.", "The remaining notes are on the crystal's structure and ground state.", "The crystal lies 19 meV per atom above another structure of this formula, one built by analogy with a form of BaPdP, in space group Cmce."]}, "run_times": {"this_property": ["Choice of a supercell: 3 s on 16 vCPUs (AMD EPYC).", "r²SCAN single point, 3 runs (12 atoms, 500 k-points): 25 to 27 s each on 4 vCPUs (AMD EPYC), summing to 78 s.", "r²SCAN single point, 8 runs (48 atoms): from 42 s (3×3×3 k-mesh, spin-polarised) to 3.9 min (5×5×5 k-mesh, spin-polarised) on 16 vCPUs (AMD EPYC), summing to 15 min.", "r²SCAN relaxation in a fixed cell, 11 runs (48 atoms, 3×3×3 k-mesh): from 27 s (5 steps) to 3.3 min (spin-polarised, 6 steps) on 16 vCPUs (AMD EPYC), summing to 12 min.", "Together these used 7.3 vCPU-hours.", "Its runs, timed or not, include those on the perfect crystal, but not any shared ones behind its elements' energies and its competing phases."]}}